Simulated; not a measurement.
{"formula": "FeBrO2", "space_group": "P2/c", "property": "refractive index and optical absorption", "method": {"name": "r²SCAN+U by independent particles, moved to HSE06's gap, without excitons, local fields, phonons or spin–orbit coupling", "program": "dft", "known_error": "We have no test on magnets, and in our tests on 54 other crystals with direct gaps over 1.2 eV, it missed the refractive index measured below the gap by 3% on average."}, "notes": ["HSE06 can hold up moments and open a false gap in a compound that is really a metal, as many with one d electron or a mixed valence are.", "The onsets share the error of HSE06's gap. In our tests on 44 magnetic insulators of 3d metals, HSE06 missed the measured gap, mostly an edge of absorption, by 0.7 eV on average, and was usually too wide.", "The remaining notes are on the crystal's structure and ground state.", "The crystal's structure is within 0.1 Å of space group C2/m.", "In our tests on oxides, the gap in r²SCAN with a U missed measured ones by 0.5 eV on average, and was about as often too wide as too narrow.", "r²SCAN+U can choose the wrong magnetic order, or give one to a crystal that really has none."], "caution": "Some of these results are doubtful; see the notes after them.", "values": {"refractive_index_at_long_wavelengths": 2.8, "electronic_permittivity": 7.87, "refractive_index_at_589_nm": 3.18, "refractive_index_at_589_nm_by_polarisation": {"at 22° from c": 2.71, "along b": 2.77, "at 47° from a": 3.9}, "birefringence_at_long_wavelengths": 0.983, "birefringence_at_589_nm": 1.19, "abbe_number": null, "onset_of_direct_absorption_at_1_per_μm_eV": 1.29, "onset_above_band_gap_eV": 0.45, "onset_of_direct_absorption_at_10_per_μm_eV": 1.94, "direct_absorption_at_589_nm_per_μm": 11, "efficiency_of_an_ideal_solar_cell_0.5_μm_thick_by_direct_absorption_percent": 18.8}, "structure": {"cell": {"a": 6.418, "b": 3.264, "c": 5.567, "beta": 114.56}, "sites": [["Fe", "2e", 0, 0.2461, 0.25], ["Br", "2f", 0.5, 0.2511, 0.25], ["O", "4g", 0.1584, 0.253, 0.9885]], "relaxed_in": "r²SCAN+U (U = 2.5 eV on Fe)", "starting_structure": "a calculated one from the Alexandria database"}, "ground_state": {"method": "r²SCAN+U", "program": "dft", "energy_above_hull_meV_per_atom": 258, "magnetic_order": "antiferromagnetic"}, "notes_on_the_results": {"notes": ["Every transition is moved up by 0.59 eV, which makes the least direct gap 1.11 eV, as in HSE06. The band gap in HSE06 is 0.84 eV, and without phonons nothing is absorbed between the two.", "The transition across r²SCAN+U's least direct gap is weak: its Kane energy 2|p|²/m is 0.03 eV, as a mean over polarisations. That is summed over the 2 transitions within about 0.03 eV of the lowest. No transition at that point up to 3.0 eV higher has a mean Kane energy of 1 eV.", "Some polarisation reaches 1 per μm at 1.14 eV, and at 1.59 eV all of them do, a spread of 0.45 eV. The first polarisation lies at 51° from c and the last at 31° from c, 82° apart.", "Up to 8 eV, the mean ε₂, smoothed by 0.1 eV, has peaks of 7.4 at 3.4 eV and 8.2 at 5.1 eV.", "Light of 589 nm lies above the direct gap, so the index there is the real part of a complex one, which we haven't tested and which can change fast with the wavelength. The mean index doesn't rise from 656 nm to 486, where it is 3.35 and 3.12, so it has no Abbe number.", "Sunlight (AM1.5G) offers 52.5 mA/cm² above the band gap of 0.84 eV, of which a film 500 nm thick on a mirror, with no reflection at its front, absorbs 37.6 by direct transitions. With only the radiative loss of a perfect absorber with that gap, a film's efficiency would be 18.8%. That is as uncertain as the absorption near the edge.", "The shift exceeds the gap that it corrects, so the strength of the absorption near the edge is uncertain. Where that absorption is strong, the index is uncertain too, even at long wavelengths. In a magnet one shift for all transitions is crude, and those within an ion's own shell, which colour many such crystals, are missing.", "The remaining notes are on the crystal's structure and ground state.", "The crystal's relaxation began in space group R-3m with 4 atoms in the primitive cell, and didn't keep that symmetry."]}, "run_times": {"this_property": ["HSE06 single point with band energies, 2 runs (16 atoms, 32 k-points, bands at 4 k-points, spin-polarised): 21 to 35 s each on 16 vCPUs (AMD EPYC).", "PBEsol+U single point, 2 runs (16 atoms, 16 k-points, spin-polarised): 7 to 10 s each on 4 vCPUs (AMD EPYC).", "PBEsol+U search for the lowest filling of the orbitals (16 atoms, 16 k-points, spin-polarised, light settings): 30 s on 4 vCPUs (AMD EPYC).", "r²SCAN+U single point with independent-particle optics (16 atoms, 216 k-points, 137 bands, k·p interpolation between the k-points, spin-polarised): 54 s on 16 vCPUs (AMD EPYC).", "r²SCAN+U single point with independent-particle optics (16 atoms, 216 k-points, 1 k-point for the optics, 41 empty bands, spin-polarised): 25 s on 16 vCPUs (AMD EPYC).", "Together these used 39 vCPU-minutes."]}}